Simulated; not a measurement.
{"material": "amorphous Si₆₆Al₃₄ oxynitride with 65% N", "nominal_atomic_percent": {"Al": 14.28, "N": 37.7, "O": 20.3, "Si": 27.72}, "how_its_cells_were_made": "The learned potential PET-MAD-S 1.6 cooled 6 melts of about 100 atoms (starting temperature 3800 to 4300 K) at 83 to 95 K/ps, with its pressure corrected to DFT's, to 45% of their starting temperature, and then to 300 K in a few ps. VASP, in r²SCAN+rVV10 without spin, then relaxed each glass's atoms and volume at 0 K. Springs kept the hot anions from pairing. So fast a quench leaves more disorder than a real glass has, and the composition may really crystallise or unmix.", "cells": 6, "density": {"method": "The volume that VASP's r²SCAN+rVV10 gave after the learned potential's quench.", "known_error": "It was 4% from the measured density (root mean square) in 45 oxide glasses and dense films.", "g_per_cm3": 3.01}, "thermal_conductivity": {"method": "Calculated by the harmonic theory of Allen and Feldman, in r²SCAN+rVV10 without spin, by our plane-wave PAW DFT code. That relaxed each cell's atoms again at its volume, to 0.003 eV/Å, and found its force constants by perturbation theory, at 500 eV and Γ. They were interpolated to 4×4×4 wavevectors, with the long-ranged forces of the Born charges. A mode's diffusivity sums its couplings to the others by the heat flux, and we gave that sum's delta function a Gaussian's standard deviation of 1.7 meV, which is four spacings of the lower half of the modes. The modes have Bose–Einstein statistics, and the structure is frozen at every temperature. Anharmonicity, the long free paths of sound waves, any electrons' heat and a film's interfaces are left out.", "known_error": "It usually reads low, and it failed its check on films. For about 55 bulk oxide glasses at room temperature, it gave a median 0.8 of the measured value, and 0.65 to 1.1 for eight in ten. About a quarter of those were measured as diffusivities, which we multiplied by our own heat capacities. For 19 oxide and nitride films the median was 0.8 too, but that range was 0.5 to 1.6, and it predicted the changes between one laboratory's films no better than assuming none. In–Zn and In–Ga–Zn oxides read 0.45 to 0.75, and no oxide of Hf or Zr could be checked. Other temperatures are nearly unchecked, and the cold values can be much lower still, as Si₃N₄'s was at 100 K.", "numerical_tests": "In tests on three to fourteen oxide cells each, other k-points, a higher cutoff or HSE06 moved the value at 300 K by under 2%. Twice the atoms moved Al₂O₃'s by 2%, and SiO₂'s by −1 ± 8%. VASP's force constants, with our own sum, agreed within 3% in two cells.", "cautions": ["Some of these results are doubtful; see the notes after them."], "at_300_k_w_per_m_k": 1.34, "its_standard_error_over_the_cells": 0.01, "by_cell_at_300_k_w_per_m_k": {"1": 1.31, "2": 1.31, "3": 1.36, "4": 1.36, "5": 1.33, "6": 1.39}, "thermal_diffusivity_at_300_k_mm2_per_s": 0.62, "by_temperature_w_per_m_k": {"100 K": 0.5, "150 K": 0.803, "200 K": 1.04, "250 K": 1.21, "300 K": 1.34, "400 K": 1.52, "500 K": 1.62, "600 K": 1.69}, "notes_on_the_results": {"cautions": ["In cell 4, some interpolated modes away from Γ are imaginary, and are left out.", "In every cell, halving or doubling the Gaussian changes the value at 100 K by 13 to 16%."]}}, "minimum_thermal_conductivity": {"method": "Cahill and Pohl's formula, for comparison, with the speeds of sound from Voigt's averages of VASP's r²SCAN+rVV10 elastic constants. For those a learned potential proposed how the ions follow a strain.", "known_error": "For about 75 oxides and nitrides, the value at 300 K was a median 1.0 times the measured one, and 0.7 to 1.6 for eight in ten. Such cells' Young's moduli average about a fifth under the measured ones, so the speeds are probably a tenth low.", "longitudinal_and_transverse_speeds_km_per_s": [9.04, 5.18], "at_300_k_w_per_m_k": 1.5, "at_high_temperature_w_per_m_k": 2.2}, "thermodynamics": {"method": "Our harmonic sums over the same r²SCAN+rVV10 modes of our DFT code, at constant volume.", "known_error": "They weren't checked against measurements. They leave out anharmonicity, expansion, the glass transition and the configurational entropy.", "heat_capacity_j_per_g_k": {"100 K": 0.186, "150 K": 0.345, "200 K": 0.49, "250 K": 0.615, "300 K": 0.72, "400 K": 0.874, "500 K": 0.974, "600 K": 1.04}, "vibrational_entropy_at_300_k_j_per_k_and_mole_of_atoms": 11.3, "zero_point_energy_mev_per_atom": 105.0}, "vibrations": {"method": "Our sums over the same harmonic r²SCAN+rVV10 modes and Allen–Feldman diffusivities of our DFT code, with the cells pooled. A participation ratio is 1 where all atoms share a mode's energy equally.", "known_error": "They weren't checked against measurements. In four cells of various glasses, VASP's wavenumbers agreed within about 5 cm⁻¹ (root mean square). So small a cell describes the lowest band poorly, and overstates a localised mode's participation ratio.", "columns": ["per cent of the modes", "their mean diffusivity in mm²/s", "per cent of the conductivity at 300 K", "their mean participation ratio at Γ", "per cent of the infrared intensity at Γ, by the Born charges of every cell"], "by_wavenumber_per_cm": {"0 to 100": [1.3, 2.223, 7.6, 0.2, 0.1], "100 to 200": [8.5, 0.9, 20.3, 0.44, 1.0], "200 to 300": [12.7, 0.739, 23.1, 0.47, 2.2], "300 to 400": [13.6, 0.658, 19.8, 0.47, 4.3], "400 to 500": [11.7, 0.541, 12.2, 0.48, 7.3], "500 to 600": [9.8, 0.459, 7.2, 0.43, 8.1], "600 to 700": [9.3, 0.354, 4.3, 0.38, 11.5], "700 to 800": [8.1, 0.232, 2.0, 0.28, 15.1], "800 to 900": [8.4, 0.213, 1.5, 0.22, 19.6], "900 to 1000": [7.7, 0.239, 1.1, 0.21, 16.9], "1000 to 1100": [5.3, 0.248, 0.6, 0.15, 8.4], "1100 to 1200": [2.9, 0.209, 0.2, 0.07, 5.1], "1200 to 1300": [0.6, 0.054, 0.0, 0.02, 0.6]}}, "dielectric_response": {"method": "Perturbation theory in r²SCAN+rVV10 by our DFT code, on a shifted 2×2×2 mesh, with the ions' part from the harmonic modes at Γ. One soft mode can dominate that part in a cell, so these are medians over every cell.", "known_error": "These weren't themselves checked against measurements. In 356 oxide cells both constants were a median 2% above those of a method in VASP, whose static constant erred by about 25% against measured oxides. That one was 1.6 to 1.8 times too high for five of nine films with much La or Zr, and only 0.4 to 0.6 of the four highest measured constants, those of Nb₂O₅, SrTa₂O₆, LaLuO₃ and a bismuth borate.", "electronic_dielectric_constant": 3.62, "static_dielectric_constant": 8.52, "mean_born_charges_e": {"Al": 2.8, "N": -2.35, "O": -2.0, "Si": 3.23}}, "run_times": ["r²SCAN+rVV10 relaxation, perturbation theory with a field and Allen–Feldman sums in our DFT code, 6 runs (100 atoms): 309 to 373 s each on 16 vCPUs (AMD EPYC)."]}